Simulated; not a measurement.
{"formula": "GeSi3", "space_group": "P-4m2", "property": "a dopant's or impurity's charge states, levels and formation energy", "of": {"defect": "Al on Si's site", "site": ["Si", "2g", 0, 0.5, 0.2549]}, "series": ["Guests on Si's site in GeSi3 (P-4m2)", "Al on Si's site in different crystals"], "results": {"r²SCAN": {"method": {"name": "r²SCAN supercell at one k-point, searched from several starting structures in PBEsol, corrected for its size, and set against HSE06's band edges, with the energies of the states that are stable or nearly so from a larger supercell of 96 atoms at four k-points", "program": "VASP 6.6.1 for the supercells and the alignment of the band edges, and our DFT code for the host's permittivities, gap in HSE06 and competing phases, with our own scripts for the search, the relaxations and the size correction", "known_error": "As it's run here, 23 levels of single acceptors were 0.20 eV from measured ones on average, or 48% of their mean depth, and mostly too deep. It gave no value for 1 more, which may be the harder ones. For impurities of all sorts it missed our pass mark in Ge, since it lacked over a fifth of the levels and it often mistook the change from one guest to another: 29 levels were 24% of the gap off on average, and mostly too high. The tests of the method as it's run here weren't blind: the calculation, and our rules for which values count, were refined after results on those cases had been seen, though nothing was fitted to them. With earlier builds and no larger supercell, a blind test missed our pass mark on 15 acceptors, whose depths were 0.20 eV from measured ones on average (75% of the mean depth), and mostly too large. Formation energies were checked only for 8 interstitial 3d metals in Si, and were 0.43 eV (16%) from measured ones on average, and mostly too low.", "formation_energies": "They are VASP's, all lowered by 0.01 eV, which is our DFT code's difference from it on single points at a charge of −1, each with its own elements. That is because VASP's PAW files here are lighter."}, "values": {"host_band_gap_in_HSE06_eV": 0.92, "stable_charges": [0, -1], "transition_levels": [{"charges": "0/-1", "rests_on": "a hydrogen-like model with r²SCAN's band mass", "above_valence_band_eV": 0.03, "below_conduction_band_eV": 0.9, "kind": "shallow acceptor"}], "formation_energy_with_fermi_level_at_valence_band_top_eV": {"0": 0.99, "-1": 1.02}, "formation_energy_with_fermi_level_in_mid_gap_eV": 0.55, "growth_for_these_energies": {"favours_the_defect": "most", "chemical_potentials_from_elements_at_0_K_eV": {"Al": 0.0, "Si": 0.0}, "in_equilibrium_with": ["the phases into which the crystal would decompose, in its place", "elemental Al", "elemental Si"]}}, "bader_charges": {"method": "Bader's partition of r²SCAN's density in our DFT code, on VASP's structures and spins, in units of e. They are usually much smaller than formal charges.", "doubt": "For this defect, or for many in silicon, our DFT code warned of the partition, or left some electrons in basins without a nucleus. So all these charges may be far off.", "by_the_cell's_charge": {"−1": {"guest": 1.98, "atom_that_it_replaces": 0.17, "nearest_neighbours": [{"element": "Ge", "count": 2, "mean_charge": -0.78, "in_the_perfect_crystal": -0.37}, {"element": "Si", "count": 2, "mean_charge": -0.35, "in_the_perfect_crystal": 0.05}]}}}, "second_code": {"method": "Our DFT code repeated the stable states in r²SCAN as single points on VASP's structures and spins, with its own PAW files and its own energies of the elements. It then searched each for a lower electronic state, with the spin free and the atoms held. The structures, the band edges, any change in a larger supercell and any hydrogen-like estimate are taken from the first calculation, so those aren't checked.", "formation_energy_from_the_elements_in_mid_gap": {"VASP_eV": 0.57, "dft_eV": 0.56, "difference_as_percent": -2.3}, "search_by_charge": {"−1": "It found no state more than 0.05 eV lower."}}}, "HSE06": {"method": {"name": "HSE06 supercell at one k-point, with the atoms relaxed from where r²SCAN left them after a search in PBEsol, and corrected for its size, with r²SCAN's changes of energy in a larger supercell of 96 atoms at four k-points", "program": "Our DFT code, after the semilocal runs in VASP 6.6.1, with our own scripts for the search, the relaxations and the size correction", "known_error": "As it's run here, 22 levels of single acceptors were 0.12 eV from measured ones on average, or 29% of their mean depth. It gave no value for 2 more, which may be the harder ones. For impurities of all sorts it missed our pass mark in Ge, since it lacked over a fifth of the levels and it often mistook the change from one guest to another: 30 levels were 24% of the gap off on average, and mostly too high. The tests of the method as it's run here weren't blind: the calculation, and our rules for which values count, were refined after results on those cases had been seen, though nothing was fitted to them."}, "values": {"host_band_gap_eV": 0.91, "stable_charges": [0, -1], "transition_levels": [{"charges": "0/-1", "above_valence_band_eV": 0.2, "below_conduction_band_eV": 0.72, "doubt": "Its hole may be widely spread, which in so small a cell makes it too deep"}]}}, "DD-RSH-CAM": {"method": {"name": "DD-RSH-CAM supercell at one k-point, with the atoms relaxed from where r²SCAN left them after a search in PBEsol, and corrected for its size, with r²SCAN's changes of energy in a larger supercell of 96 atoms at four k-points", "program": "Our DFT code, after the semilocal runs in VASP 6.6.1, with our own scripts for the search, the relaxations and the size correction", "known_error": "As it's run here, 20 levels of single acceptors were 0.53 eV from measured ones on average, or 122% of their mean depth, and mostly too deep. We count that as a miss. It gave no value for 4 more, which may be the harder ones. For impurities of all sorts it missed our pass mark in Ge, since it lacked over a fifth of the levels and it often mistook the change from one guest to another: 30 levels were 23% of the gap off on average, and mostly too high. The tests of the method as it's run here weren't blind: the calculation, and our rules for which values count, were refined after results on those cases had been seen, though nothing was fitted to them."}, "values": {"host_band_gap_eV": 0.86, "stable_charges": [0, -1], "transition_levels": [{"charges": "0/-1", "above_valence_band_eV": 0.24, "below_conduction_band_eV": 0.62, "doubt": "Its hole may be widely spread, which in so small a cell makes it too deep"}]}}}, "agreement": "The functionals r²SCAN, HSE06 and DD-RSH-CAM agree that this defect can turn negative (an acceptor level), and that it is stable at a charge of 0 and −1. A level counts here however deep it is, and needn't dope the crystal. The one level that can be compared is (0/−1): r²SCAN, HSE06 and DD-RSH-CAM put it 3%, 22% and 28% of the way up their gaps, and differ by 25% of the gap. In r²SCAN it is taken as shallow, with a hydrogen-like model's depth. These results aren't independent: the hybrids start from r²SCAN's structures and spins, or from each other's, and try no other charge, and r²SCAN takes HSE06's band edges.", "formation_energy_from_the_elements_in_mid_gap": {"about": "The guest comes from its element at 0 K, and any atom that it replaces returns to its own, so no compound limits their chemical potentials. The Fermi level is in the middle of HSE06's gap, and each method has its own lowest charge there. The elements have r²SCAN's structures and magnetic orders in each method, but for weak moments and moves worth under 0.05 eV, and any change that r²SCAN found in a larger supercell is added in each. Unless it's noted otherwise, the r²SCAN and rev-vdW-DF2 values are VASP's, shifted by our DFT code's difference from it on single points in r²SCAN. The HSE06 value comes from the same code and supercells as its levels, with no dispersion forces. The rev-vdW-DF2 value comes from single points in VASP on r²SCAN's structures and spins, at each charge within 0.5 eV of the lowest in r²SCAN. HSE06's and rev-vdW-DF2's formation energies haven't been checked against measurements.", "r²SCAN": {"program": "VASP, shifted towards our DFT code", "charge": -1, "energy_eV": 0.56}, "HSE06": {"program": "our DFT code", "charge": -1, "energy_eV": 0.57, "by_charge_with_fermi_level_at_valence_band_top_eV": {"0": 0.83, "−1": 1.02}}, "rev-vdW-DF2": {"program": "VASP, shifted towards our DFT code", "charge": -1, "energy_eV": 0.5}, "agreement": {"on_the_sign": "they agree", "spread_eV": 0.07, "spread_as_percent_of_the_mean_size": 13}}, "explaining_quantities": {"about": "These are for the first supercell, and the charges that came out stable, except those whose energy is only an estimate. Each functional relaxes from the last one's structure, and stops once it's predicted to gain under 8 meV more (16 in r²SCAN, after its first step), so distances may be a few hundredths of an Å off its own minimum, or still the last one's. One k-point can split bonds that should be equal, by as much as 6% for a soft centre in a narrow gap, and so a splitting of that size doesn't show a real distortion. A guest's move off its site may be false too. Orbitals are Kohn–Sham ones at the supercell's one k-point, which misses the band edges, and count from that functional's own valence-band top with no correction for the cell's charge, so they aren't transition levels. The nearest atoms needn't all be bonded.", "host_band_edges_on_r²SCAN's_structure_with_the_mean_potentials_aligned": {"r²SCAN": {"valence_band_top_eV": 0.0, "conduction_band_bottom_eV": 0.57}, "HSE06": {"valence_band_top_eV": -0.23, "conduction_band_bottom_eV": 0.69}}, "host_static_permittivity_in_r²SCAN_principal_values": [12.4, 12.4, 12.4], "r²SCAN": {"moments_and_shares": "within VASP's atomic spheres", "nearest_atoms_of_the_replaced_atom_Å": {"Si": [2.36, 2.36], "Ge": [2.39, 2.39]}, "by_charge": {"-1": {"no_atom_moved_in_this_functional": true, "nearest_atoms_Å": {"Si": [2.42, 2.42], "Ge": [2.43, 2.43]}, "guest_off_its_site_Å": 0.0, "largest_move_of_a_host_atom_Å": 0.07, "the_cell's_moment_μB": 0, "highest_filled_orbital": {"eV": -0.05, "percent_on_the_guest": 3}, "lowest_empty_orbital": {"eV": 1.18, "percent_on_the_guest": 0}}}}, "HSE06": {"moments_and_shares": "Hirshfeld's and Voronoi's, in our DFT code", "nearest_atoms_of_the_replaced_atom_Å": {"Si": [2.36, 2.36], "Ge": [2.39, 2.39]}, "by_charge": {"0": {"nearest_atoms_Å": {"Si": [2.42, 2.42], "Ge": [2.47, 2.48]}, "guest_off_its_site_Å": 0.02, "largest_move_of_a_host_atom_Å": 0.08, "the_cell's_moment_μB": 1, "moment_on_the_guest_μB": 0.06, "highest_filled_orbital": {"eV": -0.1, "percent_on_the_guest": 4}, "lowest_empty_orbital": {"eV": 0.29, "percent_on_the_guest": 6}}, "-1": {"no_atom_moved_in_this_functional": true, "nearest_atoms_Å": {"Si": [2.42, 2.42], "Ge": [2.43, 2.43]}, "guest_off_its_site_Å": 0.0, "largest_move_of_a_host_atom_Å": 0.07, "the_cell's_moment_μB": 0, "highest_filled_orbital": {"eV": -0.09, "percent_on_the_guest": 5}, "lowest_empty_orbital": {"eV": 1.55, "percent_on_the_guest": 1}}}}, "DD-RSH-CAM": {"moments_and_shares": "Hirshfeld's and Voronoi's, in our DFT code", "nearest_atoms_of_the_replaced_atom_Å": {"Si": [2.36, 2.36], "Ge": [2.39, 2.39]}, "by_charge": {"0": {"nearest_atoms_Å": {"Si": [2.41, 2.41], "Ge": [2.47, 2.48]}, "guest_off_its_site_Å": 0.03, "largest_move_of_a_host_atom_Å": 0.08, "the_cell's_moment_μB": 1, "moment_on_the_guest_μB": 0.06, "highest_filled_orbital": {"eV": -0.08, "percent_on_the_guest": 5}, "lowest_empty_orbital": {"eV": 0.36, "percent_on_the_guest": 6}}, "-1": {"no_atom_moved_in_this_functional": true, "nearest_atoms_Å": {"Si": [2.42, 2.42], "Ge": [2.43, 2.43]}, "guest_off_its_site_Å": 0.0, "largest_move_of_a_host_atom_Å": 0.07, "the_cell's_moment_μB": 0, "highest_filled_orbital": {"eV": -0.08, "percent_on_the_guest": 5}, "lowest_empty_orbital": {"eV": 1.48, "percent_on_the_guest": 1}}}}}, "structure": {"host": {"relaxed_in": "r²SCAN", "relaxed_by": "our DFT code", "cell": {"a": 3.886, "c": 5.493}, "sites": [["Ge", "1a", 0, 0, 0], ["Si", "1c", 0.5, 0.5, 0.5], ["Si", "2g", 0, 0.5, 0.2549]], "starting_structure": "an ordered model of a disordered alloy, made by putting other elements into a structure from the Materials Project or the Crystallography Open Database and relaxing it with the learned potential PET-OMat"}, "defect_in_r²SCAN": {"supercell_vectors_Å": [[-3.886, -7.771, -5.493], [3.886, -7.771, 5.493], [-7.771, 3.886, 5.493]], "the_16_nearest_atoms_from_the_guest_by_charge_Å": {"-1": [["Si", 1.99, 0.01, 1.38], ["Si", -2.0, 0.0, 1.38], ["Ge", 0.0, -1.96, -1.44], ["Ge", 0.0, 1.96, -1.43], ["Si", -1.96, -1.94, 2.69], ["Si", 1.97, -1.93, 2.69], ["Si", -1.97, 1.94, 2.7], ["Si", 1.98, 1.95, 2.7], ["Si", 0.02, -3.87, -0.02], ["Si", -0.01, 3.88, -0.03], ["Si", -3.9, -0.01, 0.0], ["Si", 3.9, 0.01, 0.03], ["Si", -1.93, 1.97, -2.82], ["Si", 1.94, -1.96, -2.82], ["Si", 1.94, 1.97, -2.82], ["Si", -1.94, -1.98, -2.83]]}}}, "notes": {"on all the methods": ["Charges from +1 to −1 were calculated, in a supercell of 48 atoms whose images lie 10.3 Å apart. There, at one mean-value k-point, away from Γ, VASP relaxed 21 defect structures with PBEsol, and then, with r²SCAN, the best at each charge that the defect held. A relaxation stops, often at its first step in the second functional, once it is predicted to gain under 4 meV more in the first or 8 meV in the second (16 after its first step), and that gain is counted. One that runs out of steps may have up to 50 meV left. The size correction (after Kumagai and Oba) uses a static permittivity of 12.4. Of the structures in PBEsol, 4 began from random distortions on the reported site, at a charge of −1. Where PBEsol left other forms near the best there, the lowest few were relaxed in r²SCAN too. That stage found no clearly lower state that is counted. Each of two sites of Si had its own search through the charges. The numbers here are for the site Si2, on which the defect costs least in r²SCAN, to within 0.05 eV, at a charge of −1.", "The levels on the other site are only for information, and are from r²SCAN's energies in the first supercell, counted from HSE06's valence-band top. On Si1 it costs 0.18 eV more in mid-gap, and has (0/−1) shallow, about 0.027 eV from the valence-band top by a hydrogen-like model.", "Only the nearest neighbours are listed, so longer bonds may be left out.", "An element's sites are numbered in the order in which the structure lists them.", "Every value leaves out spin–orbit coupling, which in r²SCAN narrows the host's gap by 0.04 eV (7%).", "The host was relaxed with its symmetry kept. On a coarser k-mesh that both codes took, VASP's gap with the supercell's PAW files differs from our DFT code's in HSE06 by +0.010 eV (+1.1%), and in DD-RSH-CAM by +0.031 eV (+3.5%).", "DD-RSH-CAM's share of exact exchange comes from the electronic permittivity in r²SCAN, and wasn't made self-consistent. Fitted to the screening in the random-phase approximation on r²SCAN's bands, its inverse range is 1.23 Å⁻¹.", "The search can still miss a lower structure. In 91 settled defects of a random sample, twelve further random starting structures at each charge that they held lowered the least energy at some Fermi level by over 0.1 eV in 11, in r²SCAN's first supercell. The median of those falls was 0.4 eV (17% of the gap), and the largest 1.9 eV. Counting unstable charges too, 27 of 424 states fell by over 0.1 eV. This record's values include no such further random structures.", "To scale any error here, 0.1 eV is 11% of this crystal's gap in HSE06. The tests and other runs of ours that the methods' notes cite mostly used earlier builds of the programs."], "on r²SCAN": ["Aligned by the mean electrostatic potential, HSE06's valence-band top lies 0.23 eV below r²SCAN's, and its conduction-band bottom 0.12 eV above r²SCAN's, whose gap is 0.57 eV with the supercell's settings. Unless it is said below, a deep level stays put while those edges move, so its depth changes by that edge's shift.", "With r²SCAN, VASP also relaxed the states that are stable or nearly so in a larger supercell, of 96 atoms whose images lie 13.5 Å apart, and corrected them likewise. That changed their energies by −0.01 eV at −1. In that cell they and the perfect crystal were last relaxed with four k-points in place of one, which by itself changed their energies by up to 0.01 eV. The results include those changes, while the structures are the first cell's. Any other charge takes the change of the nearest one that was repeated. Counting from the valence-band top, the first cell alone gave (0/−1) shallow, about 0.027 eV from the valence-band top by a hydrogen-like model.", "The level (0/−1) is shallow: no deeper state of its hole was found by a search that began in PBEsol, and a hydrogen-like model with a calculated band mass of 0.31 free-electron masses binds it by roughly 0.027 eV.", "At a charge of −1, it has 2 Si at 2.42 Å and 2 Ge at 2.43 Å, where Si had 2 Si at 2.36 Å and 2 Ge at 2.39 Å.", "These energies put the crystal 8 meV per atom above its competing phases of other formulas, which is within the functional's error, so it is taken as level with them, which narrows the chemical potentials' range or fixes them.", "The chemical potentials rest on energies at 0 K in r²SCAN, by our DFT code, of the elements, the host and any competing phases, each relaxed within its symmetry and searched for lower magnetic states in small cells. Those phases were picked from lists of known and predicted crystals by earlier calculations and learned potentials' estimates, so one may have been missed. Unmeasured cells that seem to be only the host with a little of the guest weren't counted."], "on HSE06": ["Our DFT code then relaxed the perfect cell and two of the defect's structures in HSE06, on the same lattice. The perfect cell's atoms hardly moved. The valence-band top and the gap of 0.91 eV are HSE06's by our DFT code for the crystal's own cell, whose atoms were relaxed likewise, but on a k-mesh and with its symmetry kept. That narrowed the gap by 0.01 eV.", "A carrier is widely spread in the hybrid. In so small a cell such a hole's exchange with itself and the size correction tend to make its level too deep, and it may really be shallow.", "At each structure's end our DFT code searched for a lower electronic state, with the net spin free. The atoms were held in that search, so it can miss a state that is lower only once they have moved. For the states that count it found none more than 0.03 eV lower.", "With r²SCAN, VASP also relaxed the states that are stable or nearly so in a larger supercell, of 96 atoms whose images lie 13.5 Å apart, and corrected them likewise. That changed their energies by −0.01 eV at −1. In that cell they and the perfect crystal were last relaxed with four k-points in place of one, which by itself changed their energies by up to 0.01 eV. HSE06 wasn't run in that cell, and its energies at those charges are given the same changes. Any other charge takes the change of the nearest one that was repeated.", "As the Fermi level rises through the gap, the defect's charge goes from 0 to −1. (0/−1) lies 0.20 eV above the valence-band top and 0.72 eV below the conduction-band bottom. No positive state was found to be stable in the gap.", "Counting from the valence-band top, the study from r²SCAN's energies, in HSE06's gap of 0.92 eV on r²SCAN's structure, has (0/−1) shallow, about 0.027 eV from the valence-band top by a hydrogen-like model.", "At a charge of −1, it has 2 Si at 2.42 Å and 2 Ge at 2.43 Å, where Si had 2 Si at 2.36 Å and 2 Ge at 2.39 Å. At a charge of 0, with one unpaired electron and 42% of the atoms' spin on four Ge, one Al and two Si, it has 2 Si at 2.42 Å and 2 Ge at 2.47 Å, where Si had 2 Si at 2.36 Å and 2 Ge at 2.39 Å.", "The defect's own relaxation in HSE06 gained 0.00 eV at 0 and 0.00 eV at −1. At a charge of 0 a carrier has a wide orbital, which in so small a cell gains up to 0.13 eV too much by exchange with itself, so it may be bound that much less.", "The following capture's numbers are only for information, and aren't settled, since a carrier has a wide orbital, which so small a cell confines. At a charge of 0 the defect can capture an electron from the conduction-band bottom, which frees 0.72 eV. The atoms then move, by 0.7 amu^½ Å in mass-weighted distance, and give 0.07 eV to phonons, so the emission peaks at 0.65 eV. They relax too little within the cell for the phonons' energy to be told from noise, but by a classical estimate the band is 0.14 eV wide at half its height at 300 K. As it came, that energy is 47 meV, for a Huang–Rhys factor of 1.5, which is only for information. The two states' parabolas cross 1.5 eV up, which is the classical barrier to capture without light. Any error in HSE06's gap passes into these energies."], "on DD-RSH-CAM": ["Our DFT code then relaxed the perfect cell and two of the defect's structures in DD-RSH-CAM, on the same lattice. The perfect cell's atoms hardly moved. The valence-band top and the gap of 0.86 eV are DD-RSH-CAM's by our DFT code for the crystal's own cell, whose atoms were relaxed likewise, but on a k-mesh and with its symmetry kept. That narrowed the gap by 0.03 eV. DD-RSH-CAM's share of exact exchange falls from 100% at short range to 8% at long range, which is the inverse of the crystal's electronic permittivity, and is half way between at 0.4 Å.", "A carrier is widely spread in the hybrid. In so small a cell such a hole's exchange with itself and the size correction tend to make its level too deep, and it may really be shallow.", "At each structure's end our DFT code searched for a lower electronic state, with the net spin free. The atoms were held in that search, so it can miss a state that is lower only once they have moved. For the states that count it found none more than 0.03 eV lower.", "With r²SCAN, VASP also relaxed the states that are stable or nearly so in a larger supercell, of 96 atoms whose images lie 13.5 Å apart, and corrected them likewise. That changed their energies by −0.01 eV at −1. In that cell they and the perfect crystal were last relaxed with four k-points in place of one, which by itself changed their energies by up to 0.01 eV. DD-RSH-CAM wasn't run in that cell, and its energies at those charges are given the same changes. Any other charge takes the change of the nearest one that was repeated.", "As the Fermi level rises through the gap, the defect's charge goes from 0 to −1. (0/−1) lies 0.24 eV above the valence-band top and 0.62 eV below the conduction-band bottom. No positive state was found to be stable in the gap.", "Counting from the valence-band top, the study from r²SCAN's energies, in HSE06's gap of 0.9 eV, has (0/−1) shallow, about 0.027 eV from the valence-band top by a hydrogen-like model.", "At a charge of −1, it has 2 Si at 2.42 Å and 2 Ge at 2.43 Å, where Si had 2 Si at 2.36 Å and 2 Ge at 2.39 Å. At a charge of 0, with one unpaired electron and 40% of the atoms' spin on four Ge, one Al and two Si, it has 2 Si at 2.41 Å and 2 Ge at 2.47 Å, where Si had 2 Si at 2.36 Å and 2 Ge at 2.39 Å.", "The defect's own relaxation in DD-RSH-CAM gained 0.00 eV at 0 and 0.00 eV at −1. At a charge of 0 a carrier has a wide orbital, which in so small a cell gains up to 0.16 eV too much by exchange with itself, so it may be bound that much less.", "The following capture's numbers are only for information, and aren't settled, since a carrier has a wide orbital, which so small a cell confines. At a charge of 0 the defect can capture an electron from the conduction-band bottom, which frees 0.62 eV. The atoms then move, by 0.7 amu^½ Å in mass-weighted distance, and give 0.07 eV to phonons, so the emission peaks at 0.56 eV. They relax too little within the cell for the phonons' energy to be told from noise, but by a classical estimate the band is 0.14 eV wide at half its height at 300 K. As it came, that energy is 48 meV, for a Huang–Rhys factor of 1.4, which is only for information. The two states' parabolas cross 1.2 eV up, which is the classical barrier to capture without light. Any error in DD-RSH-CAM's gap passes into these energies."]}, "run_times": ["HSE06 single point, with a search for lower states, in our DFT code, 2 runs (48 atoms): 39 to 114 s each on 8 vCPUs (AMD EPYC, Intel Xeon).", "HSE06 relaxation, with a search for lower states, in our DFT code, 3 runs (48 atoms): 33 to 185 s each on 8 vCPUs (AMD EPYC).", "HSE06 band edges of the host in our DFT code (4 atoms): 4 s on 16 vCPUs (AMD EPYC).", "HSE06 relaxation of the host's own cell in our DFT code (4 atoms): 11 s on 8 vCPUs (Intel Xeon).", "HSE06 band edges of the host in our DFT code (4 atoms): 14 s on 8 vCPUs (Intel Xeon).", "DD-RSH-CAM single point, with a search for lower states, in our DFT code, 2 runs (48 atoms): 46 to 114 s each on 8 vCPUs (AMD EPYC, Intel Xeon).", "DD-RSH-CAM relaxation, with a search for lower states, in our DFT code, 3 runs (48 atoms): 73 to 235 s each on 8 vCPUs (AMD EPYC).", "DD-RSH-CAM band edges of the host in our DFT code (4 atoms): 4 s on 16 vCPUs (AMD EPYC).", "DD-RSH-CAM relaxation of the host's own cell in our DFT code (4 atoms): 11 s on 8 vCPUs (AMD EPYC).", "DD-RSH-CAM band edges of the host in our DFT code (4 atoms): 12 s on 8 vCPUs (Intel Xeon).", "HSE06 single point of a reference in our DFT code, 2 runs (1 to 2 atoms): 7 to 11 s each on 8 vCPUs (AMD EPYC).", "r²SCAN single point, with a search for lower states, in our DFT code, 2 runs (48 atoms): 20 to 22 s each on 8 vCPUs (AMD EPYC).", "r²SCAN single point of a reference in our DFT code, 2 runs (1 to 2 atoms): 2 to 7 s each on 8 vCPUs (AMD EPYC, Intel Xeon)."]}